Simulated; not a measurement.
{"material": "amorphous Ta₅₀Ti₄₂Nb₈ oxide", "nominal_atomic_percent": {"Nb": 2.43, "O": 69.6, "Ta": 15.2, "Ti": 12.77}, "how_its_cells_were_made": "The learned potential PET-MAD-S 1.6 cooled 6 melts of about 102 atoms (starting temperature 3800 to 4300 K) at 84 to 95 K/ps, with its pressure corrected to DFT's, to 45% of their starting temperature, and then to 300 K in a few ps. VASP, in r²SCAN+rVV10 without spin, then relaxed each glass's atoms and volume at 0 K. Springs kept the hot anions from pairing. So fast a quench leaves more disorder than a real glass has, and the composition may really crystallise or unmix.", "cell": "Number 3 of 6. One cell's values scatter about the glass's.", "atoms_in_the_cell": {"Nb": 2, "O": 71, "Ta": 16, "Ti": 13}, "structure": {"method": "A learned potential's quench, last relaxed in r²SCAN+rVV10 by our DFT code.", "cubic_cell_side_angstrom": 11.113, "positions_angstrom": {"Nb": [[5.29, 0.01, 2.67], [9.45, 8.71, 4.15]], "O": [[6.41, 0.7, 7.16], [8.57, 5.94, 0.62], [10.82, 1.66, 9.27], [5.48, 1.75, 1.49], [3.85, 10.47, 6.21], [0.63, 5.89, 8.08], [6.5, 4.8, 10.61], [10.33, 7.89, 6.08], [2.75, 8.61, 4.55], [9.95, 4.91, 2.47], [6.15, 6.67, 1.91], [1.47, 6.23, 2.13], [7.88, 1.37, 0.78], [6.35, 1.96, 9.78], [1.47, 7.25, 10.4], [8.53, 7.24, 3.29], [3.37, 9.24, 8.94], [3.79, 3.48, 4.6], [1.4, 8.84, 6.89], [9.5, 2.01, 4.03], [8.62, 3.19, 6.5], [3.62, 1.41, 9.63], [9.99, 11.01, 0.44], [5.48, 8.0, 10.43], [4.8, 8.22, 6.86], [1.69, 1.08, 11.08], [1.7, 0.54, 7.95], [3.26, 5.54, 10.11], [6.09, 10.01, 0.99], [5.56, 10.63, 9.08], [8.07, 8.63, 0.54], [8.52, 3.29, 10.46], [7.66, 4.8, 4.09], [4.17, 1.02, 3.88], [5.8, 10.41, 4.75], [1.79, 3.53, 9.51], [9.13, 10.06, 7.73], [10.98, 5.02, 10.81], [10.52, 5.0, 5.22], [4.85, 9.16, 2.94], [11.04, 10.02, 4.59], [3.79, 0.01, 1.32], [4.21, 1.85, 6.78], [2.78, 2.6, 1.9], [1.31, 3.88, 3.68], [6.55, 2.12, 4.84], [4.64, 3.4, 0.0], [7.64, 3.85, 1.74], [7.03, 8.86, 8.07], [5.58, 7.31, 4.76], [11.1, 7.55, 3.71], [5.43, 6.32, 8.39], [0.21, 3.3, 7.21], [1.3, 9.66, 1.44], [3.45, 7.89, 1.11], [5.55, 4.86, 6.11], [1.54, 6.26, 5.22], [10.28, 0.88, 6.31], [7.14, 0.14, 2.78], [4.88, 3.56, 8.34], [10.42, 2.45, 0.67], [1.55, 1.48, 5.0], [7.82, 6.68, 6.72], [8.22, 9.06, 5.42], [2.6, 4.5, 6.85], [8.53, 1.41, 8.53], [8.07, 10.8, 10.18], [9.18, 9.86, 2.67], [9.4, 7.57, 9.06], [10.64, 7.81, 0.82], [0.55, 0.97, 2.7]], "Ta": [[8.94, 8.23, 7.33], [0.31, 5.44, 3.58], [8.04, 10.49, 1.21], [8.13, 3.09, 4.75], [4.56, 8.91, 4.96], [5.26, 8.2, 1.17], [1.46, 7.77, 1.07], [1.34, 5.43, 9.73], [6.0, 6.6, 6.53], [6.62, 2.98, 0.34], [2.57, 10.08, 7.52], [9.18, 1.43, 10.38], [11.02, 0.78, 4.52], [4.94, 4.92, 9.61], [3.67, 1.71, 0.55], [7.78, 5.78, 2.41]], "Ti": [[5.25, 8.85, 8.82], [0.76, 4.88, 6.54], [2.6, 2.49, 3.75], [9.22, 7.48, 10.94], [1.58, 1.78, 9.34], [9.91, 2.15, 7.45], [9.72, 4.06, 0.68], [1.1, 8.0, 5.21], [7.55, 10.74, 8.42], [4.1, 3.73, 6.39], [0.56, 0.15, 1.14], [5.35, 0.89, 5.62], [5.16, 1.49, 8.55]]}}, "density": {"method": "The volume that VASP's r²SCAN+rVV10 gave after the learned potential's quench.", "known_error": "It was 4% from the measured density (root mean square) in 45 oxide glasses and dense films.", "g_per_cm3": 5.85}, "thermal_conductivity": {"method": "Calculated by the harmonic theory of Allen and Feldman, in r²SCAN+rVV10 without spin, by our plane-wave PAW DFT code. That relaxed the cell's atoms again at its volume, to 0.003 eV/Å, and found its force constants by perturbation theory, at 500 eV and Γ. They were interpolated to 4×4×4 wavevectors, with the long-ranged forces of the Born charges. A mode's diffusivity sums its couplings to the others by the heat flux, and we gave that sum's delta function a Gaussian's standard deviation of 1.1 meV, which is four spacings of the lower half of the modes. The modes have Bose–Einstein statistics, and the structure is frozen at every temperature. Anharmonicity, the long free paths of sound waves, any electrons' heat and a film's interfaces are left out.", "known_error": "It usually reads low, and it failed its check on films. For about 55 bulk oxide glasses at room temperature, it gave a median 0.8 of the measured value, and 0.65 to 1.1 for eight in ten. About a quarter of those were measured as diffusivities, which we multiplied by our own heat capacities. For 19 oxide and nitride films the median was 0.8 too, but that range was 0.5 to 1.6, and it predicted the changes between one laboratory's films no better than assuming none. In–Zn and In–Ga–Zn oxides read 0.45 to 0.75, and no oxide of Hf or Zr could be checked. Other temperatures are nearly unchecked, and the cold values can be much lower still, as Si₃N₄'s was at 100 K.", "at_300_k_w_per_m_k": 0.734, "along_x_y_and_z_at_300_k_w_per_m_k": [0.746, 0.707, 0.75], "by_temperature_w_per_m_k": {"100 K": 0.369, "150 K": 0.508, "200 K": 0.608, "250 K": 0.681, "300 K": 0.734, "400 K": 0.805, "500 K": 0.846, "600 K": 0.871}}, "dielectric_response": {"method": "Perturbation theory in r²SCAN+rVV10 by our DFT code, on a shifted 2×2×2 mesh, with the ions' part from the harmonic modes at Γ. One soft mode can dominate that part in a cell.", "known_error": "These weren't themselves checked against measurements. In 356 oxide cells both constants were a median 2% above those of a method in VASP, whose static constant erred by about 25% against measured oxides. That one was 1.6 to 1.8 times too high for five of nine films with much La or Zr, and only 0.4 to 0.6 of the four highest measured constants, those of Nb₂O₅, SrTa₂O₆, LaLuO₃ and a bismuth borate.", "electronic_dielectric_constant": 4.56, "static_dielectric_constant": 18.5, "mean_born_charges_e": {"Nb": 5.97, "O": -2.51, "Ta": 6.17, "Ti": 5.18}}, "run_times": ["r²SCAN+rVV10 relaxation, perturbation theory with a field and Allen–Feldman sums in our DFT code (102 atoms): 604 s on 16 vCPUs (AMD EPYC)."]}